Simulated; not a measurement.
{"formula": "SrCrIn5", "space_group": "P4/mmm", "property": "magnetic ground state among collinear orders", "method": {"name": "r²SCAN", "program": "dft", "known_error": "On metals of V to Ni other than oxides and halides in our tests, it told rightly whether a magnet has a net moment or is an antiferromagnet in 82 of 96, made strong magnets' net moments 14% too large on average, and gave moments to 13 of 22 that have no magnetic order. Its competing phases and elements may have used any of our builds. Put on one zero, their energies agreed within 0.13 meV per atom in nine of ten, but about one magnetic run in fifty ended in another state."}, "notes": ["The moments are spins alone, and a site's is that within a sphere whose radius is about 0.4 of its atom's shortest bond.", "A label such as In2 counts that element's sites, in the structure's order.", "Moments that are too large can reverse the polarisation's sign, as they do in iron.", "r²SCAN puts the magnetic metals Cr, Fe and Co too low in energy beside many of their compounds, so one that has been made can seem unstable, most of all where that element is among its competing phases.", "In our tests r²SCAN made most magnetic metals' net moments too large, a few by over half. A weak moment can be several times too large, and even a large one may not be real."], "caution": "Some of these results are doubtful; see the notes after them.", "values": {"magnetic_order": "ferromagnetic", "kind_of_order_is_decided_in_this_method": true, "net_moment_μB_per_formula_unit": 3.55, "magnetisation_T": 0.23, "site_moments_μB": {"Sr": -0.04, "Cr": 3.63, "In2": -0.04}, "spin_polarisation_at_fermi_level_percent": -1, "list_of_orders": [{"order": "parallel spins", "energy_meV_per_magnetic_atom": 0}, {"order": "spins opposed in none of the Cr–Cr pairs at 4.84 Å and all at 7.73 Å", "energy_meV_per_magnetic_atom": 15.1}, {"order": "spins opposed in 1/4 of the Cr–Cr pairs at 4.84 Å and all at 7.73 Å", "energy_meV_per_magnetic_atom": 52}, {"order": "spins opposed in half of the Cr–Cr pairs at 4.84 Å and all at 7.73 Å", "energy_meV_per_magnetic_atom": 105}, {"order": "spins opposed in all of the Cr–Cr pairs at 4.84 Å and all at 7.73 Å", "energy_meV_per_magnetic_atom": 233}]}, "structure": {"cell": {"a": 4.842, "c": 7.731}, "sites": [["Sr", "1a", 0, 0, 0], ["Cr", "1b", 0, 0, 0.5], ["In", "1c", 0.5, 0.5, 0], ["In", "4i", 0, 0.5, 0.3028]], "relaxed_in": "r²SCAN", "starting_structure": "a guess, made by putting other elements into a known structure and scaling its cell"}, "ground_state": {"method": "r²SCAN", "program": "dft", "energy_above_hull_meV_per_atom": 81}, "notes_on_the_results": {"notes": ["By their coarse meshes of k-points, the list's energies can be several meV off.", "The polarisation is averaged over about 0.1 eV, and is negative since it favours the minority spin.", "This is the lowest state found from seven collinear starts. The list's distances and energies, per Cr, are from rougher runs with fewer k-points, on the structure relaxed from parallel spins. With the full k-points, and relaxed only where that promised a gain, the best other state lies 9.4 meV per Cr higher. The list leaves out further states, from +125 up."]}}